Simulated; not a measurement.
{"formula": "CeFe4P12", "space_group": "Im-3", "property": "relaxed structure and ground state", "method": {"name": "HSEsol", "program": "dft", "in_general": "The crystal is relaxed with density functional theory in a plane-wave PAW code, using HSEsol, a hybrid of PBEsol with a quarter of exact exchange at short range, with spin. DFT starts from a learned potential's guess (PET-MAD or PET-OMat) where that lies near the starting structure, and from the starting structure too where the guess goes far. A few collinear magnetic orders are tried wherever a moment survives, and the relaxation keeps the starting symmetry unless such an order lowers it. All this is at 0 K, for perfectly ordered crystals, without zero-point energy, spin–orbit coupling, a Hubbard U or long-range dispersion forces. Here r²SCAN relaxes each crystal first and searches its magnetic orders. HSEsol then relaxes it again on a coarser k-mesh, and its energy is corrected to the usual mesh by the change that r²SCAN shows between the two. In HSE06, where we tested it, that leaves an error of about 2 meV per atom in an insulator, and up to 20 in a metal. Where both functionals give a crystal no moments and a gap of over 0.15 eV, and r²SCAN shows that the coarser mesh displaces its structure, that is corrected in the same way.", "caveats": ["Elemental Ce has several states of the f electrons in HSEsol, and we haven't checked that the lowest is found. So a formation energy is less sure than usual.", "HSEsol keeps HSE06's screening length, which HSE06's authors chose partly by its agreement with 13 solids' measured band gaps."]}, "notes": ["Ce's 4f electrons are in the valence. Functionals often place such levels poorly, and we haven't tested HSEsol on them.", "HSEsol began from r²SCAN's result, and ran on a coarser k-mesh. Its energy is corrected to the usual mesh by the change that r²SCAN shows between the two, which in a metal leaves it uncertain by 5 to 20 meV per atom.", "Elemental Ce has several states of the f electrons in HSEsol, and we haven't checked that the lowest is found. So a formation energy is less sure than usual."], "structure": {"cell": {"a": 7.666}, "sites": [["Ce", "2a", 0, 0, 0], ["Fe", "8c", 0.25, 0.25, 0.25], ["P", "24g", 0, 0.1509, 0.3527]], "relaxed_in": "HSEsol", "starting_structure": "a calculated one from the Materials Project", "before_relaxation": {"space_group": "Im-3", "cell": {"a": 7.751}, "sites": [["Ce", "2a", 0, 0, 0], ["Fe", "8c", 0.25, 0.25, 0.25], ["P", "24g", 0, 0.1509, 0.3515]]}}, "values": {"volume_Å3_per_atom": 13.25, "density_g_per_cm3": 5.42, "formation_energy_eV_per_atom": -0.567, "band_gap_eV": 0.0, "magnetic_order": "ferrimagnetic", "net_spin_moment_μB_per_formula_unit": 0.06, "largest_atomic_spin_moment_μB": 0.72}, "notes_on_the_results": {"notes": ["Relaxed CeFe₄P₁₂: space group Im-3, 17 atoms in the primitive cell, 13.25 Å³ per atom, 5.42 g/cm³", "Neighbours: Ce has 12 P at 2.94 Å and 8 Fe at 3.32 Å [distorted CeP₁₂ icosahedron]. Fe has 6 P at 2.21 Å and 2 Ce at 3.32 Å [FeP₆ octahedron, angles 82 to 98°]. P has 2 Fe at 2.21 Å, 2 P at 2.26 and 2.31 Å and 1 Ce at 2.94 Å. The shortest Fe–Fe distance is 3.83 Å.", "Formation energy: −0.567 eV per atom, from fcc Ce (space group Fm-3m, ferromagnetic in the lowest state that our search found in HSEsol), ferromagnetic bcc Fe (space group Im-3m) and black P (space group Cmce; measured enthalpies usually start from red P or else from white P, which lies higher).", "Magnetism: ferrimagnetic, with a net moment of 0.06 μB per formula unit (μ₀M = 0.003 T). The moments within atomic spheres, whose radii are about 0.4 of each atom's shortest bond and so grow with it, are Ce 0.72, Fe −0.16 μB. They are largely cancelled by an opposed spin that is spread over the other atoms and between them. r²SCAN gives smaller moments or none. These came from a start with parallel high spins in HSEsol, which ended 8 meV per atom below its run from r²SCAN's state, before any atom moved. Opposed spins of that size weren't tried, so they may lie lower.", "r²SCAN had relaxed the crystal to 13.75 Å³ per atom.", "Band gap (HSEsol): none, as the valence and conduction bands overlap, by at least 0.53 eV. The run keeps the crystal's symmetry, so it would miss a gap that needs orbitals or charges to order."]}, "run_times": {"this_calculation": ["r²SCAN single point, 8 runs (17 atoms): from 9 s (32 k-points) to 79 s (6×6×6 k-mesh, spin-polarised) on 4 vCPUs, summing to 5.8 min.", "r²SCAN relaxation (17 atoms, 5×5×5 k-mesh, 4 steps): 13 s on 16 vCPUs (AMD EPYC).", "HSEsol single point, 3 runs (17 atoms, 32 k-points): from 29 s to 2.5 min (spin-polarised) on 16 vCPUs (AMD EPYC), summing to 4.0 min.", "PBEsol+U single point, 3 runs (17 atoms, 3×3×3 k-mesh, spin-polarised): 10 to 81 s each on 4 vCPUs (Intel Xeon), summing to 2.0 min.", "PBEsol+U search for the lowest filling of the orbitals (17 atoms, 3×3×3 k-mesh, spin-polarised, light settings): 27 s on 4 vCPUs (Intel Xeon).", "HSEsol relaxation, 2 runs (17 atoms, 32 k-points): 2.4 min (5 steps) and 4.6 min (spin-polarised, 7 steps) on 16 vCPUs.", "Together these used 3.5 vCPU-hours."]}}